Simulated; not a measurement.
{"formula": "YTi2Zn9", "space_group": "R-3m", "property": "relaxed structure and formation energy", "method": {"name": "r²SCAN", "program": "dft", "known_error": "On alloys and other crystals with few anions or none in our tests, it missed measured formation enthalpies by 0.05 eV per atom and volumes by 1.5% on average. Its competing phases and elements may have used any of our builds. Put on one zero, their energies agreed within 0.13 meV per atom in nine of ten, but about one magnetic run in fifty ended in another state."}, "notes": ["A learned potential took the relaxation's first steps, and DFT finished it. No distortion of lower symmetry was looked for, except any that an order of spins or orbitals brings, so the crystal may be unstable against one.", "The hull is built from a list of measured and predicted phases of these elements, in the same method. Most of those were relaxed by a learned potential and then loosely by DFT, which in a few left the potential's cell as it was.", "In our tests the cohesive energies of 22 transition metals missed by 0.4 eV per atom on average, and a compound carries its elements' errors in proportion.", "The states at the Fermi level are averaged over about 0.1 eV.", "A label such as Zn1 counts that element's sites, in the structure's order.", "The formation energy is relative to hcp Y (ferromagnetic in r²SCAN, unlike the real metal; the moments lower that metal by about 40 meV per Y atom), ω-Ti (lower in r²SCAN than its usual form) and hcp Zn.", "Our list of phases has no other structure of this formula, so none was compared.", "r²SCAN can give a metal moments that are too large, or that the real one lacks, and can choose the wrong order."], "values": {"formation_energy_eV_per_atom": -0.306, "energy_above_hull_meV_per_atom": 12, "cohesive_energy_eV_per_atom": 2.53, "band_gap_eV": 0.0, "states_at_fermi_level_per_eV_per_atom": 0.33, "unenhanced_sommerfeld_coefficient_mJ_per_K2_per_mol_of_atoms": 0.78, "density_g_per_cm3": 6.86, "volume_Å3_per_atom": 15.6, "magnetic_order": "ferromagnetic", "kind_of_order_is_decided_in_this_method": true, "net_moment_μB_per_formula_unit": 2.95, "dimensions_of_bonding": 3, "is_polar": false, "nearest_neighbours_Å": {"Zn–Zn": 2.5, "Ti–Zn": 2.86, "Y–Zn": 2.96}, "neighbours": {"Y": "18 Zn (6 at 2.96 and 12 at 3.33 Å) and 2 Ti at 3.64 Å", "Ti": "12 Zn (3 at 2.86, 6 at 2.97 and 3 at 3.00 Å), 3 Ti at 3.11 Å and 1 Y at 3.64 Å", "Zn1": "6 Zn at 2.50 Å and 6 Ti at 3.00 Å [icosahedron]", "Zn2": "9 Zn (3 at 2.58, 3 at 2.61 and 3 at 2.96 Å) and 3 Y at 2.96 Å", "Zn3": "7 Zn at 2.50 to 2.61 Å, 3 Ti (1 at 2.86 and 2 at 2.97 Å) and 2 Y at 3.33 Å [icosahedron]"}, "lowest_mixture_of_other_formulas": [{"formula": "TiZn2", "space_group": "P6_3/mmc", "share_of_atoms": 0.5, "formation_energy_eV_per_atom": -0.29, "structure_is_from": "the Materials Project"}, {"formula": "YZn5", "space_group": "P6/mmm", "share_of_atoms": 0.5, "formation_energy_eV_per_atom": -0.345, "structure_is_from": "the Materials Project"}], "energy_above_that_mixture_meV_per_atom": 12}, "structure": {"cell": {"a": 5.124, "c": 24.708}, "sites": [["Y", "3a", 0, 0, 0], ["Ti", "6c", 0, 0, 0.1474], ["Zn", "3b", 0, 0, 0.5], ["Zn", "6c", 0, 0, 0.3349], ["Zn", "18h", 0.1632, 0.8368, 0.2471]], "relaxed_in": "r²SCAN", "before_relaxation": {"source": "a guess, made by putting other elements into a known structure and scaling its cell", "space_group": "R-3m", "cell": {"a": 5.202, "c": 24.726}, "sites": [["Y", "3a", 0, 0, 0], ["Ti", "6c", 0, 0, 0.1438], ["Zn", "3b", 0, 0, 0.5], ["Zn", "6c", 0, 0, 0.3354], ["Zn", "18h", 0.1628, 0.8372, 0.2481]]}}, "run_times": {"relaxation_and_ground_state": ["The learned potential PET-MAD, first guess at the structure, which DFT may not use (12 atoms): 13 s on 4 vCPUs (AMD EPYC).", "r²SCAN single point, 5 runs (12 atoms): from 8 s (49 k-points, spin-polarised) to 45 s (196 k-points, spin-polarised, light settings) on 4 vCPUs (AMD EPYC), summing to 97 s.", "r²SCAN single point, 8 runs (spin-polarised): from 13 s (24 atoms, 98 k-points, light settings) to 89 s (48 atoms, 64 k-points, light settings) on 16 vCPUs (AMD EPYC), summing to 4.3 min.", "r²SCAN relaxation, 2 runs (spin-polarised): 14 s (12 atoms, 242 k-points, 5 steps) and 27 s (24 atoms, 121 k-points, 4 steps) on 16 vCPUs (AMD EPYC).", "r²SCAN single point, 4 runs (24 atoms, spin-polarised): from 19 s (98 k-points, light settings) to 5.3 min (256 k-points) on 16 vCPUs (AMD EPYC), summing to 11 min.", "r²SCAN relaxation (24 atoms, 121 k-points, spin-polarised, 5 steps): 9.2 min on 16 vCPUs (AMD EPYC).", "r²SCAN single point with band energies (12 atoms, 512 k-points, bands at 150 k-points, spin-polarised): 21 s on 16 vCPUs (AMD EPYC).", "Together these used 7.1 vCPU-hours."]}}